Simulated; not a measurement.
{"fragment": "AlH3(N(CH3)3)", "formula": "AlC3H12N", "covered_by": "CO*, 8 in the cell, or 8.5 a nm²", "face": "NiAl(110)", "about": "Part of a network of reactions for the thermal atomic layer deposition of NiAl on itself. The slab was cut from the crystal at rev-vdW-DF2's lattice (a = 2.881 Å), and is 6.2 Å thick, with its lowest 50% of atoms held and Al and Ni outermost. In rev-vdW-DF2 it had the lowest surface energy of 8 endings of 5 low-index faces that aren't polar, each in its smallest cell, at chemical potentials midway between those of the film's equilibria with its two neighbouring solids. In rev-vdW-DF2's tests of this slab with Cl, CO and an adatom, a finer k-mesh than the energies' moved an energy of adsorption by up to 0.02 eV (1.2%), a wider cell (where the site was the same) by 0.01 eV (1.1%), and more held layers by 0.04 eV (2.9%), where the percentages are of those energies' mean size.", "method": "Plane-wave PAW DFT in our DFT code. rev-vdW-DF2 made the structures and vibrations, from starts that learned potentials proposed, and r²SCAN+rVV10, optB88-vdW and RPBE are single points on those structures. optB88-vdW is close kin to rev-vdW-DF2, so their agreement shows little. RPBE has no dispersion, so it binds large fragments too weakly, to the slab and to each other. A star marks what is adsorbed. Energies are electronic, with no zero-point energy unless they say so. PET-MAD ran with D3 dispersion. The slab is Al32Ni32, with its lowest 32 atoms held, in a cell of 0.94 nm² by 27.5 Å, with a dipole correction. Its k-mesh is 2×2 shifted for structures and 3×3 for energies, which are extrapolated from a Gaussian smearing of 0.2 eV. Each energy had a search for lower electronic states. rev-vdW-DF2's also tested for a magnet, and the other methods have spin only where it found one. In a bond or a structure the slab's atoms are marked (s) and the layer's (l), and z is from the slab's highest atom under the layer alone. Atoms count as bonded within 1.22 times the sum of their covalent radii plus 0.1 Å, and hollows of different stacking aren't told apart. Wavenumbers are with the slab held still, so by the reduced mass the stretch of a bond to one of its atoms is too low, by up to about half where that atom is much the lighter. The layer is held still too, so the stretch of a heavy atom's bond to one of its light atoms can be several times too low. The layer's copies are spectators, and whatever the equation names is added to them. Every structure has that same count, which stay whole on the slab but are arranged anew, and its energy is taken against the layer alone, as its own search arranged it, which needn't be the lowest way. What is added can squeeze the spectators into the rest of a small cell, which can cost more than on a wide face at this coverage. Only a metal atom that is added, bare or in a complex, may bond to spectators, and not if one of its ligands is their like. Any other bond to one counts as another species, and so as another step. Whether such a layer would form, or last at a process's temperature, isn't tested here.", "the_layer_alone_in_rev-vdW-DF2": {"copies_by_their_bonds": {"C to 1 Ni": 8}}, "known_errors": ["Against 9 binding energies of H, O and small molecules on Ru, Rh and Ir, derived from measurements, the mean absolute error was 0.33 eV (29% of the mean size) in rev-vdW-DF2, 0.49 (43%) in r²SCAN+rVV10, 0.33 (29%) in optB88-vdW and 0.29 (25%) in RPBE. In rev-vdW-DF2, all of them were too strong. RPBE's error is mostly that of NH₃ and two alkanes, which it binds too weakly or not at all. In rev-vdW-DF2, 7 differences between them of over 0.2 eV (0.61 on average) were 25% off, and 100% had the right sign. So rev-vdW-DF2 missed our pass mark (0.2 eV and 25%, with differences under 50% off and 85% right in sign). Trends between faces are barely tested. No measured case had a halogen, a precursor or a large ligand, or was on Mo or a compound.", "In all 26 whole reactions that were checked against tabulated enthalpies (of metal halides, carbonyls and RuO₄), all four methods put the way from the gaseous precursor to the film too far uphill, by a mean 1.6 to 1.9 eV a molecule (47% to 57% of the mean size). Their spread doesn't show this error, and how it's shared among the steps is unknown.", "That check is of clean faces. Among spectators only two values were checked, water's binding among O on Ru and CO's barrier to burning among O on Rh (with 0.44 of a layer, against the measured 0.5), and the mean absolute error was 0.18 eV (20% of the mean size) in rev-vdW-DF2, 0.33 (37%) in r²SCAN+rVV10, 0.18 (21%) in optB88-vdW and 0.27 (30%) in RPBE. These are too few for a pass.", "A lower arrangement may exist. A fragment that is no step's reactant has seldom had such a start.", "Of 161 random states and tops on covered faces, a search twice as long from another seed found one lower by over 0.1 eV for 29 (18%), by 1.12 eV at most, and only a higher one for 25. It found one for 1 of the 2 that had none.", "In 14 random cases with no spin in the narrower cells, VASP's r²SCAN+rVV10 gave the saddles' heights over their two ends within 0.008 eV of this program's on average (1.0% of their mean size), and 0.04 eV at worst."], "search": "The learned potential PET-MAD relaxed 56 starts, and then 32 changes to the lowest. The starts brought the free molecule down onto the layer or into a hole in it, or took its poses from the clean face, so a lower form may lie behind a barrier. Some were set aside, as two spectators came within bonding distance (1 start). Another learned potential relaxed the lowest again. DFT relaxed 5 of the proposed structures.", "reaction": "AlH3(N(CH3)3)(g) → AlH3(N(CH3)3)*", "its_energy_eV": {"covered": {"rev-vdW-DF2": -0.83, "r²SCAN+rVV10": -1.06, "optB88-vdW": -0.92, "RPBE": 0.87, "range": "1.93 eV, 210% of their mean size (0.23 eV without RPBE)", "signs": "differ, but only by RPBE's"}, "clean": {"rev-vdW-DF2": -1.94, "r²SCAN+rVV10": -2.34, "optB88-vdW": -1.83, "RPBE": -1.05}}, "rise_from_the_clean_face_eV": {"rev-vdW-DF2": 1.11, "r²SCAN+rVV10": 1.28, "optB88-vdW": 0.91, "RPBE": 1.92, "range": "1.01 eV, 77% of their mean size (0.37 eV without RPBE)", "signs": "agree"}, "entrance": "PET-MAD pressed the molecule through the layer onto the slab and lifted it off in several ways, and DFT relaxed only the highest point of the lowest one or two, with the height of its centre held and springs that keep its bonds from stretching far, which can raise it. A point whose layer then moved by over 0.8 Å is passed over, so the easiest way in may be lower. It lay 4.5 Å from the slab, and at -0.33 eV against the free molecule in rev-vdW-DF2. So no clear barrier over the gas was seen, but the potential may hide one further in. The layer moved by up to 0.5 Å in that relaxation, so a point further in may lie higher.", "in_rev-vdW-DF2": {"bonded": "Al to 2 Al and 1 Ni; H to 1 Al (×2); H to 1 Ni", "bonded_on_the_clean_face": "Al to 2 Al and 2 Ni; H to 1 Ni (×2)", "bonds_to_the_slab_Å": {"Al1–Ni(s)": [2.46], "Al1–Al(s)": [2.75, 2.77], "H15–Al(s)": [1.9], "H16–Ni(s)": [1.63], "H17–Al(s)": [1.88]}, "own_bonds_Å": {"Al1–N6": 2.04, "C2–N6": 1.5, "N6–C7": 1.5, "N6–C11": 1.49, "Al1–H15": 1.64, "Al1–H16": 1.73, "Al1–H17": 1.66}, "bader_charge_e": 0.13, "bader_charges_e": {"Al1": 2.23, "C2": 0.27, "N6": -1.15, "C7": 0.27, "C11": 0.27}, "work_function_eV": {"the_layer_alone": 5.56, "with_it": 3.48}, "wavenumbers_cm-1": "72 91 109 121 166 167 241 267 270 301 312 337 415 421 527 602 674 747 794 926 961 964 1007 1035 1089 1091 1188 1218 1220 1226 1344 1396 1397 1432 1436 1439 1439 1461 1462 1471 1577 1648 2943 2945 2948 3031 3039 3045 3081 3082 3084", "to_the_nearest_spectators_Å": ["H15–C(l) 2.61", "H10–O(l) 2.65", "H12–O(l) 2.80"], "structure_Å": "Al1 0.00 0.00 2.10; C2 0.15 1.27 4.70; H3 -0.74 1.83 4.37; H4 1.05 1.78 4.35; H5 0.16 1.20 5.80; N6 0.10 -0.11 4.13; C7 -1.14 -0.78 4.65; H8 -1.11 -0.78 5.75; H9 -2.03 -0.22 4.31; H10 -1.19 -1.81 4.28; C11 1.29 -0.88 4.59; H12 1.25 -1.90 4.20; H13 2.21 -0.39 4.24; H14 1.30 -0.90 5.70; H15 0.02 1.63 1.87; H16 1.33 -0.90 1.47; H17 -1.55 -0.55 1.86; Al(s) 0.10 1.78 -0.02; Al(s) -1.63 -0.62 -0.03; Ni(s) 0.93 -0.63 -0.09; C(l) -0.69 4.13 1.76; O(l) -3.27 -3.00 3.15; O(l) 3.62 -2.50 2.84"}, "run_times": ["a search for a fragment's layers with the learned potential PET-MAD (104 atoms): 2,151 s on 16 vCPUs (AMD EPYC).", "anneals by molecular dynamics, and relaxations with a learned potential, and not DFT (80 atoms): 96 s on one shared H100.", "relaxations with a learned potential, and not DFT, 2 runs (80 to 97 atoms): 1 to 3 s each on one shared H100.", "rev-vdW-DF2 relaxation of a slab in our DFT code, 9 runs (80 to 97 atoms): 92 to 269 s each on 16 vCPUs (AMD EPYC, Intel Xeon).", "rev-vdW-DF2 single point on a slab in our DFT code, with a search for lower electronic states, 5 runs (80 to 97 atoms): 51 to 508 s each on 16 vCPUs (AMD EPYC, Intel Xeon).", "a search for a fragment's poses with the learned potential PET-MAD (81 atoms): 918 s on 16 vCPUs (AMD EPYC).", "a search for a fragment's poses among spectators with the learned potential PET-MAD (97 atoms): 2,195 s on 16 vCPUs (Intel Xeon).", "r²SCAN+rVV10 single point on a slab in our DFT code, with a search for lower electronic states, 3 runs (80 to 97 atoms): 93 to 324 s each on 16 vCPUs (AMD EPYC, Intel Xeon).", "optB88-vdW single point on a slab in our DFT code, with a search for lower electronic states, 3 runs (80 to 97 atoms): 66 to 118 s each on 16 vCPUs (AMD EPYC, Intel Xeon).", "RPBE single point on a slab in our DFT code, with a search for lower electronic states, 3 runs (80 to 97 atoms): 27 to 73 s each on 16 vCPUs (AMD EPYC, Intel Xeon).", "rev-vdW-DF2 force constants of an adsorbate by finite differences in our DFT code, 3 runs (97 atoms): 406 to 2,230 s each on 16 vCPUs (AMD EPYC, Intel Xeon).", "rev-vdW-DF2 relaxation with a molecule's height held in our DFT code, with the learned potential PET-MAD choosing the steps, 2 runs (97 atoms): 121 to 198 s each on 16 vCPUs (AMD EPYC)."]}